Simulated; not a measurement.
{"formula": "Sr2TiPd3As4", "space_group": "P-4m2", "property": "Bader charges", "method": {"name": "r²SCAN, with Bader's analysis of the density", "program": "our DFT code", "known_error": "In our tests on over 100 crystals, our DFT code's and VASP's mean charges of an element differed by 0.01 e in the median, and by about 0.3 e at most, in perchlorates, where our DFT code's match a calculation with all the electrons."}, "notes": ["Sites are numbered by element in the order of the structure's list, and are given only where an element's atoms differ by 0.05 e or more.", "A Bader charge is not an oxidation state: in a salt it's usually smaller, and in an alloy it also counts how the atoms share the space.", "Our own script averages the atoms' charges, and gives any maximum of the density on a bond between two like atoms of a non-metal or metalloid to those atoms.", "Electrons between the atoms, as in an electride, count as an atom's unless the density has a maximum there."], "caution": "The crystal's structure or ground state is in some doubt; see the notes after the results.", "structure": {"cell": {"a": 4.37, "c": 10.604}, "sites": [["Sr", "2g", 0, 0.5, 0.2653], ["Ti", "1a", 0, 0, 0], ["Pd", "1b", 0.5, 0.5, 0], ["Pd", "2g", 0, 0.5, 0.6223], ["As", "1c", 0.5, 0.5, 0.5], ["As", "1d", 0, 0, 0.5], ["As", "2g", 0, 0.5, 0.8681]], "relaxed_in": "r²SCAN", "starting_structure": "a calculated one from the Alexandria database"}, "values": {"mean_charges_e": {"Sr": 1.42, "Ti": 1.37, "Pd": -0.51, "As": -0.67}, "charges_of_unlike_sites_e": {"Pd1": -0.56, "Pd2": -0.48, "As1": -0.28, "As2": -0.27, "As3": -1.07}, "mean_basin_volumes_Å3": {"Sr": 18.4, "Ti": 12.4, "Pd": 20.7, "As": 22.8}}, "ground_state": {"method": "r²SCAN", "program": "our DFT code", "energy_above_hull_meV_per_atom": 57, "magnetic_order": "antiferromagnetic", "kind_of_order_is_decided_in_this_method": false}, "notes_on_the_results": {"notes": ["The remaining notes are on the crystal's structure and ground state.", "The magnetic order is undecided, since the lowest states are too close to rank with confidence. DFT often gives a metal weak moments that the real one lacks, so this one's may not be real."]}, "run_times": {"this_property": ["Our DFT code, r²SCAN single point with Bader charges (20 atoms, 256 k-points, spin-polarised): 73 s on 16 vCPUs (AMD EPYC)."]}}